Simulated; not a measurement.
{"formula": "TeO2", "space_group": "P4_12_12", "property": "point defect", "of": {"defect": "Sn on Te's site"}, "method": {"name": "r²SCAN supercell at one k-point, searched from several starting structures in PBEsol, relaxed in VASP, given its energies by single points in our DFT code, corrected for its size, and set against HSE06's band edges, with VASP's changes of energy in a larger supercell of 96 atoms", "program": "VASP 6.6.1 for the supercells' structures, with our DFT code for their energies, our DFT code for the band edges and the permittivity, and pydefect 0.10.1 for the correction", "known_error": "This sort of defect wasn't checked systematically, but donors' levels deeper than 0.1 eV were 0.4 eV from measured ones on average, and anion vacancies' 0.6 eV; formation energies were 0.5 eV off for Schottky and Frenkel pairs, nearly all in halides, and a like calculation of neutral oxygen vacancies was 0.8 eV off; those tests had no larger supercell. All those tests but the oxygen vacancies' had VASP's energies for the supercells, and not our DFT code's. The cells weren't relaxed again in our DFT code, which would usually change the energies only slightly. A capture's relaxation and emission peak are more sensitive to that."}, "notes": ["Charges from 0 to −2 were calculated, in a supercell of 48 atoms whose images lie 9.7 Å apart. There, at one mean-value k-point, away from Γ, VASP relaxed eleven defect structures with PBEsol, and then, with r²SCAN, the best at each charge that the defect held. A relaxation stops, often at its first step in the second functional, once it is predicted to gain under 4 meV more in the first or 8 meV in the second, and that gain is counted. One that runs out of steps may have up to 50 meV left. The size correction (after Kumagai and Oba) uses a static permittivity of 20 to 24 by axis.", "The remaining notes are on the crystal's structure and ground state.", "The gap in r²SCAN is typically 20 to 30% too narrow, by our tests."], "caution": "Some of these results are doubtful; see the notes after them.", "structure": {"cell": {"a": 4.845, "c": 7.704}, "sites": [["Te", "4a", 0.0299, 0.0299, 0], ["O", "8b", 0.1389, 0.262, 0.184]], "relaxed_in": "r²SCAN", "starting_structure": "a calculated one from the Materials Project"}, "values": {"host_band_gap_eV": 4.16, "stable_charges": [0, -1, -2], "further_charges_may_be_stable": true, "transition_levels": [{"charges": "0/-1", "above_valence_band_eV": 2.37, "below_conduction_band_eV": 1.78}, {"charges": "-1/-2", "above_valence_band_eV": 2.41, "below_conduction_band_eV": 1.75}], "formation_energy_with_fermi_level_at_valence_band_top_eV": {"0": 2.06, "-1": 4.43, "-2": 6.84}, "formation_energy_with_fermi_level_in_mid_gap_eV": 2.06, "growth_for_these_energies": {"favours_the_defect": "most", "chemical_potentials_from_elements_at_0_K_eV": {"Sn": -2.64, "Te": 0.0}, "in_equilibrium_with": ["solid SnTe₃O₈ from the Materials Project"]}, "unpaired_electrons": {"0": 0, "-1": 1, "-2": 0}, "capture_of_a_carrier": {"charge_before": -1, "captures": "hole", "zero_phonon_line_eV": 2.37, "relaxation_energy_eV": 1.09, "mean_phonon_energy_meV": 47, "huang_rhys_factor": 23.4, "classical_barrier_to_nonradiative_capture_eV": 0.38, "emission_peak_if_radiative_eV": 1.28, "emission_width_at_300_K_eV": 0.63}}, "ground_state": {"method": "r²SCAN", "program": "our DFT code", "energy_above_hull_meV_per_atom": 0, "magnetic_order": "none"}, "notes_on_the_results": {"notes": ["Aligned by the mean electrostatic potential, HSE06's valence-band top lies 0.50 eV below r²SCAN's, and its conduction-band bottom 0.25 eV above r²SCAN's, whose gap is 3.40 eV with the supercell's settings. These values leave out spin–orbit coupling, which narrows the ground state's gap by 0.09 eV. Unless it is said below, a deep level stays put while those edges move, so its depth changes by that edge's shift.", "The formation energies and levels are from single points in our DFT code with r²SCAN, at the same k-point, on the structures that VASP relaxed: the perfect cell's and the defect's at charges of 0, −1 and −2. The elements' energies are our DFT code's too, as the chemical potentials are. The structures, the spins, the orbitals that decide which states count, the changes in the larger supercell and the relaxation that follows a capture are VASP's. So are r²SCAN's own gap and band edges above.", "With r²SCAN, VASP also relaxed the states that are stable or nearly so in a larger supercell, of 96 atoms whose images lie 12.4 Å apart, and corrected them likewise. That changed their energies by −0.08 eV at 0, +0.01 eV at −1 and +0.05 eV at −2. The results include those changes, while the structures, the relaxation that follows a capture and any other state's energy are the first cell's. Counting from the valence-band top, the first cell alone gave (0/−1) at 2.28 eV; (−1/−2) at 2.37 eV.", "At a charge of −2, it has 4 O at 2.14 to 2.32 Å, where Te had 4 O at 1.88 to 2.13 Å. At a charge of −1, with one unpaired electron and 49% of the atoms' spin on one Sn, it has 4 O at 2.02 to 2.16 Å, where Te had 4 O at 1.88 to 2.13 Å. At a charge of 0, it has 5 O at 1.97 to 2.29 Å, where Te had 4 O at 1.88 to 2.13 Å, and lies 0.3 Å off the site.", "At a charge of −1 the defect can capture a hole from the valence-band top, which frees 2.37 eV. The atoms then move, by 5.4 amu^½ Å in mass-weighted distance, and give 1.09 eV to phonons, so the emission peaks at 1.28 eV. Of that relaxation, 0.31 eV is the correction for the cell's size, mostly for the ions' polarisation beyond it. The motion and its forces are only those within the cell. By the forces that set off that motion, the phonons' mean energy is 47 meV, and so the Huang–Rhys factor is 23. That makes the band 0.53 eV wide at half its height in the cold, and 0.63 eV at 300 K. The two states' parabolas cross 0.38 eV up, which is the classical barrier to capture without light. Any error in HSE06's gap passes into these energies. Stiff modes rule the phonons' mean energy, so the Huang–Rhys factor is a lower bound. In our tests in GaN, this method's emission peaks were 0.15 to 0.9 eV too low.", "No run was made at a positive charge, since the search stops where PBEsol shows no level of the defect's own for more holes, so such a state isn't ruled out.", "O₂ is taken as no richer than at 1000 K and 1 bar, and all else is at 0 K. With the Fermi level less than 0.74 eV below the conduction-band bottom its energy is below zero, so it would form until it had pushed the Fermi level back.", "The charge −1 is stable by only 0.02 eV, which is within this method's error, so it may not be stable at all. Only the nearest neighbours are listed, so longer bonds may be left out. HSE06 often makes so wide a gap too narrow, by a few tenths of an eV or, in the widest, by over 2 eV, so levels may lie further from one edge or both than is given, and one just inside the true gap may be missed. The edges' error also passes into the formation energies of charged states, and of those with a shallow or localised carrier.", "Another form of this crystal is 1 meV per atom lower, so this one may be unstable to a distortion that this supercell can't hold.", "The remaining notes are on the crystal's structure and ground state.", "The crystal's relaxation began in space group P2_12_12_1 with 12 atoms in the primitive cell, and ended within 0.03 Å of the higher symmetry of space group P4_12_12."]}, "run_times": {"this_property": ["Our DFT code, r²SCAN single point, 6 runs: from 11 s (48 atoms, 1 k-point) to 22 s (48 atoms, 1 k-point, spin-polarised, charged cell) on 4 vCPUs, summing to 89 s.", "Our DFT code, HSE06 single point with band energies (12 atoms, 32 k-points, bands at 3 k-points): 34 s on 16 vCPUs (AMD EPYC).", "Our DFT code, r²SCAN single point with band energies (12 atoms, 96 k-points, bands at 4 k-points): 7 s on 4 vCPUs (AMD EPYC).", "Our DFT code, r²SCAN DFPT Γ-point phonons, permittivity and Born charges with their ground state (12 atoms, 75 k-points, further k-points of its own for the field's response): 28 s on 16 vCPUs (AMD EPYC).", "pydefect, finite-size charge corrections, 9 runs: 2 to 3 s each on 4 vCPUs (AMD EPYC), summing to 21 s.", "Its runs, timed or not, include those on the perfect crystal, and any on an element, but not those behind its hull of competing phases."]}}